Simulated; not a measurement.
{"formula": "Cs2CoF6", "space_group": "Fm-3m", "property": "lattice thermal conductivity", "of": {"temperature_K": 600}, "method": {"name": "the phonons' Boltzmann equation with three-phonon, four-phonon and isotope scattering but none by spins, and wave-like tunnelling between branches, on forces from r²SCAN+U", "program": "The DFT code, phono3py 4.13 and FourPhonon 1.3, with our own scripts for the force constants", "known_error": "In our tests near 300 K, some in PBEsol, crystals that were too anharmonic for this method or had imaginary modes came out at 0.3 to 4 times the measured value."}, "notes": ["Those differ slightly, which adds to the error of any difference between the runs, and can by itself fail a check.", "Wavevectors q are in the reciprocal axes of the conventional cell.", "The remaining notes are on the crystal's structure and ground state.", "In our tests on five chlorides and bromides, the gap in r²SCAN with a U was up to 1.5 eV too narrow. We have tested no fluoride, whose gap may be several eV too narrow.", "r²SCAN+U can choose the wrong magnetic order, or give one to a crystal that really has none."], "caution": "Some of these results are doubtful; see the notes after them.", "structure": {"cell": {"a": 8.906}, "sites": [["Cs", "8c", 0.25, 0.25, 0.25], ["Co", "4a", 0, 0, 0], ["F", "24e", 0.2012, 0, 0]], "relaxed_in": "r²SCAN+U (U = 2.3 eV on Co)", "starting_structure": "a measured one from the Crystallography Open Database"}, "values": {"conductivity_W_per_m_K": null}, "ground_state": {"method": "r²SCAN+U", "program": "dft", "energy_above_hull_meV_per_atom": 0, "magnetic_order": "ferromagnetic", "kind_of_order_is_decided_in_this_method": false}, "notes_on_the_results": {"notes": ["The conductivity isn't settled, since at 600 K the calculated widths of its phonons are on average 22.3% of their frequencies, counting none as over 100%, and we trust this perturbation theory only up to 8%. Without four-phonon scattering, whose calculated rates are unsure once they are so high, the mean width would be 4.7%. The fitted force constants give no imaginary phonon.", "The solution itself came to 0.79 W/(m K), as a mean over directions. That and the figures below may be far off, and count as no values. In our tests, crystals that were too anharmonic mostly came out at 0.4 to 0.9 times their measured conductivities, but CuI at 4 times. The force constants were fitted to the forces in 56 randomly displaced supercells, with Born charges found by perturbation theory with PBEsol+U, on the crystal as relaxed in that, with a U of 3.32 eV on Co.", "The forces are those of the ferromagnetic state that was calculated, at 0 K. Its spins or orbitals then have less symmetry than the crystal, so the fit averages the force constants over their domains, and misses the harmonic forces by 7.4%. Heat that the spins carry is left out, and so is their scattering of phonons. That scattering would lower the lattice's part, above all where the spins are disordered. In our test at 300 K, MnF₂, MnO and MnTe, and NiO and Fe₂O₃ with a U, came out at 0.7 to 1.4 times their measured conductivities, but Cr₂O₃ at 3.4 times.", "The heat capacity is 2.01 MJ/(m³ K). In displacements as large as classical thermal motion's, the cubic forces are 28% of the harmonic ones. The strongest bonds set that figure, which says little of a loosely held atom. Over all the modes, most of which carry little heat, the phonons' widths are on average 22.3% of their frequencies, and would be 4.7% without four-phonon scattering. Four-phonon collisions make 22% of the scattering of those that carry the heat.", "Half of the heat is carried by phonons below 30 cm⁻¹, and nine tenths below 66, in a spectrum that reaches 650 and whose widest gap runs from 122 to 240. Half is carried by free paths of over 5.3 nm, in modes that hold 1.7% of the heat capacity. Half is carried by phonons that are faster than 1.4 km/s, and half by those that live longer than 2.7 ps. These medians follow whichever modes still carry the heat, so more scattering can raise them.", "By frequency, in steps of 10 cm⁻¹ from zero, the shares of the heat are 5, 25, 21, 12, 14, 8, 8 and 4%, with 3% above 80. By branch, counted from the lowest at each wavevector, the first 6 carry 24, 24, 33, 2, 7 and 7%, and the other 21 together 3%.", "These are the 8 modes with the largest shares of the heat on this mesh of 1,331 wavevectors, each with its number of equivalent wavevectors, its frequency, speed and lifetime, and their joint share: branch 3 at q = (1/11, 1/11, 1/11), ×8, 15 cm⁻¹, 2.6 km/s, 19 ps, 6.7%; branch 3 at q = (2/11, 0, 0), ×6, 17 cm⁻¹, 2.5 km/s, 27 ps, 6.3%; branch 3 at q = (2/11, 2/11, 0), ×12, 25 cm⁻¹, 2.5 km/s, 8.2 ps, 3.1%; branch 3 at q = (3/11, 1/11, 1/11), ×24, 29 cm⁻¹, 2.5 km/s, 3.8 ps, 2.6%; branch 3 at q = (5/11, 3/11, 1/11), ×48, 50 cm⁻¹, 2.1 km/s, 2.6 ps, 2.3%; branch 1 at q = (3/11, 3/11, 1/11), ×24, 18 cm⁻¹, 1.1 km/s, 17 ps, 2.3%; branch 2 at q = (1/11, 1/11, 1/11), ×8, 7 cm⁻¹, 1.2 km/s, 26 ps, 2.0%; branch 1 at q = (1/11, 1/11, 1/11), ×8, 7 cm⁻¹, 1.2 km/s, 26 ps, 2.0%. The modes nearest Γ also stand for the longer waves that the mesh misses, so their shares, and those of the lowest frequencies, depend on the mesh. The four-phonon rates are sampled at random, so the lifetime and share of a mode that is scattered mostly that way can be far off.", "It would be 46% higher without four-phonon scattering, the same with one isotope of each element, and 1% higher by relaxation times. The rise without four-phonon scattering is more than those collisions' share suggests, partly since it rests on modes with little other scattering, which are sampled coarsely. Tunnelling between modes gives 40% of it, or 0.31 W/(m K), which is left out of the shares of the heat above. Our own correction for the longest sound waves, which phono3py's mesh samples poorly, gives 6% of the conductivity. In grains of 100 nm, whose walls scatter every phonon, it is 0.73 W/(m K), or 92% as much. That includes 0.31 W/(m K) of tunnelling, which was calculated again with the walls' scattering added to the modes' widths. Of the heat in those grains, tunnelling aside, half is carried below 34 cm⁻¹ and nine tenths below 67, and the lowest three branches carry 80%. Tunnelling isn't calculated again for the mean values without four-phonon scattering and with one isotope of each element, but is held at 0.31 W/(m K).", "By the fitted force constants, the lowest optical mode at Γ is 66 cm⁻¹, with 100% of its kinetic energy on Cs; and the lowest mode of the waves that double the cell, at L, is 31 cm⁻¹, moving the atoms mostly across the wavevector, with 57% of its kinetic energy on Cs, 27% on F and 15% on Co. Under 40 cm⁻¹ the fit can be off by tens of cm⁻¹, and can hide a weak instability. A mode can be low because its atoms are heavy, so these shares needn't show which atom is held most loosely.", "At 600 K its phonons are strongly damped. Heat then also shifts their frequencies, which is left out, and can change the value by a third or more.", "A separate calculation of its harmonic spectrum, by frozen waves, found no imaginary mode at its own wavevectors.", "The remaining notes are on the crystal's structure and ground state.", "The magnetic order is undecided, since the lowest states are too close to rank with confidence.", "The gap depends on the order: in r²SCAN+U and on the same k-points, another state, with opposed spins and no net moment, has a gap that is 0.06 eV wider."]}, "run_times": {"this_property": ["Drawing of randomly displaced supercells: 1 s on 4 vCPUs (Intel Xeon).", "r²SCAN+U single point, 40 runs (spin-polarised): from 19 s (45 atoms, 4 k-points) to 1.9 min (45 atoms, 2×2×2 k-mesh) on 16 vCPUs (AMD EPYC), summing to 33 min.", "r²SCAN+U single point, 16 runs (spin-polarised): from 39 s (27 atoms, 2×2×2 k-mesh) to 2.9 min (36 atoms, 4 k-points) on 4 vCPUs (AMD EPYC), summing to 25 min.", "r²SCAN+U single point, 4 runs (spin-polarised): from 8.4 min to 9.6 min (both of those: 45 atoms, 4 k-points) on 16 vCPUs (AMD EPYC), summing to 36 min.", "PBEsol+U single point (9 atoms, 4×4×4 k-mesh, spin-polarised): 10 s on 4 vCPUs (AMD EPYC).", "PBEsol+U search for the lowest filling of the orbitals, 3 runs (9 atoms, 16 k-points, spin-polarised, light settings): 5 to 48 s each on 4 vCPUs (AMD EPYC), summing to 75 s.", "PBEsol+U single point, 9 runs (9 atoms, spin-polarised): from 5 s (3×3×3 k-mesh, light settings) to 14 s (60 k-points) on 4 vCPUs (AMD EPYC), summing to 1.7 min.", "PBEsol+U relaxation, 2 runs (9 atoms, spin-polarised): 23 s (60 k-points, 6 steps) and 33 s (4×4×4 k-mesh, 7 steps) on 4 vCPUs (AMD EPYC).", "PBEsol+U relaxation (9 atoms, 6×6×6 k-mesh, spin-polarised, 2 steps): 14 s on 16 vCPUs (AMD EPYC).", "PBEsol+U single point with band energies (9 atoms, 6×6×6 k-mesh, bands at 116 k-points, spin-polarised): 17 s on 16 vCPUs (AMD EPYC).", "PBEsol+U single point with band energies (9 atoms, 6×6×6 k-mesh, bands at 31 k-points, spin-polarised): 23 s on 4 vCPUs (AMD EPYC).", "PBEsol+U DFPT permittivity and Born charges with their ground state (9 atoms, 96 k-points, 256-point k-mesh for the field's response in a reduced basis, 1,024-point k-mesh for the sum of the electric susceptibility, spin-polarised): 2.4 min on 16 vCPUs (AMD EPYC).", "phono3py and FourPhonon, phonon Boltzmann transport with three-phonon scattering and randomly sampled four-phonon processes, after a fit of force constants to given forces (9 atoms, 1,331 three-phonon q-points): 50 s on 16 vCPUs (Intel Xeon).", "Together these used 21 vCPU-hours."]}}